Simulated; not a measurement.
{"formula": "ZnInGaO4", "space_group": "R3m", "property": "point defect", "of": {"defect": "In on Zn's site"}, "method": {"name": "HSE06 supercell at one k-point, with the atoms relaxed from where r²SCAN left them after a search in PBEsol, and corrected for its size, with r²SCAN's changes of energy in a larger supercell of 175 atoms", "program": "VASP 6.6.1, with our DFT code for the band gap and the permittivities, and pydefect 0.10.1 for the correction", "known_error": "This sort of defect wasn't checked systematically, but donors' levels deeper than 0.1 eV were 0.3 eV from measured ones on average, and anion vacancies' 0.5 eV; those tests had no larger supercell and no relaxation in the hybrid."}, "notes": ["Charges from +1 to −1 were calculated, in a supercell of 63 atoms whose images lie 9.9 Å apart. There, at one mean-value k-point, away from Γ, VASP relaxed nine defect structures with PBEsol, and then, with r²SCAN, the best at each charge that the defect held. A relaxation stops, often at its first step in the second functional, once it is predicted to gain under 4 meV more in the first or 8 meV in the second, and that gain is counted. One that runs out of steps may have up to 50 meV left. The size correction (after Kumagai and Oba) uses a static permittivity of 9.4 to 13.0 by axis.", "A DX centre isn't ruled out, since the search has missed that deep state of charge −1 in other such donors. Only the nearest neighbours are listed, so longer bonds may be left out.", "The remaining notes are on the crystal's structure and ground state.", "The gap of an oxide of Zn, Cd, In or tetravalent Sn in r²SCAN is often half the real one."], "caution": "Some of these results are doubtful; see the notes after them.", "values": {"host_band_gap_eV": 3.03, "stable_charges": [1, 0], "further_charges_may_be_stable": true, "transition_levels": [{"charges": "+1/0", "above_valence_band_eV": 3.0, "below_conduction_band_eV": 0.03, "kind": "shallow donor"}]}, "structure": {"cell": {"a": 3.311, "c": 25.764}, "sites": [["Zn", "3a", 0, 0, 0], ["In", "3a", 0, 0, 0.2157], ["Ga", "3a", 0, 0, 0.4316], ["O", "3a", 0, 0, 0.0977], ["O", "3a", 0, 0, 0.3553], ["O", "3a", 0, 0, 0.5074], ["O", "3a", 0, 0, 0.9235]], "relaxed_in": "r²SCAN", "starting_structure": "a calculated one from the Materials Project"}, "ground_state": {"method": "r²SCAN", "program": "our DFT code", "energy_above_hull_meV_per_atom": 22, "magnetic_order": "none"}, "notes_on_the_results": {"notes": ["VASP then relaxed the perfect cell and two of the defect's structures in HSE06, on the same lattice. The perfect cell's atoms moved by up to 0.02 Å, which gained 0.02 eV, and the defect's structures were given the same moves beforehand. The valence-band top is the perfect cell's highest level, moved by r²SCAN's step from its k-point to the true top. The gap of 3.03 eV is HSE06's by our DFT code on r²SCAN's structure, plus the 0.02 eV by which relaxing widened it at the cell's k-point.", "With r²SCAN, VASP also relaxed the states that are stable or nearly so in a larger supercell, of 175 atoms whose images lie 12.8 Å apart, and corrected them likewise. That changed their energies by −0.01 eV at +1. HSE06 wasn't run in that cell, and its energies at those charges are given the same changes.", "As the Fermi level rises through the gap, the defect's charge goes from +1 to 0. (+1/0) is shallow: no deeper state of its electron was found, and a hydrogen-like model with a calculated band mass of 0.23 free-electron masses binds it by roughly 0.029 eV. No negative state was found to be stable in the gap.", "Counting from the valence-band top, the study from r²SCAN's energies, in HSE06's gap of 3.01 eV on r²SCAN's structure, has (+1/0) shallow, about 0.029 eV from the conduction-band bottom by a hydrogen-like model.", "At a charge of +1, it has 5 O at 2.06 to 2.36 Å, where Zn had 5 O at 1.98 to 2.53 Å.", "In HSE06 some of the charge is in a band at a charge of 0, so that state is left out.", "The defect's own relaxation in HSE06 gained 0.01 eV at +1.", "These further numbers aren't settled. A state at a charge of 0 isn't counted, since some of the charge is in a band. If it is counted, then by HSE06's own states, at +1 and 0, (+1/0) lies 0.51 eV inside the conduction band. The energy of so spread an electron depends on the cell. At its one k-point, the perfect crystal's lowest empty level lies 0.98 eV above the conduction-band bottom, and the electron gains up to 0.18 eV by exchange with itself.", "A shallow level's depth isn't the hybrid's own, since the model takes its mass and permittivity from the study in r²SCAN. HSE06 often makes so wide a gap too narrow, by a few tenths of an eV or, in the widest, by over 2 eV, so levels may lie further from one edge or both than is given, and one just inside the true gap may be missed."]}, "run_times": {"this_property": ["Our DFT code, r²SCAN single point (7 atoms, 121 k-points): 4 s on 4 vCPUs (AMD EPYC).", "Our DFT code, HSE06 single point with band energies (7 atoms, 121 k-points, bands at 3 k-points): 31 s on 16 vCPUs (AMD EPYC).", "Our DFT code, r²SCAN single point with band energies (7 atoms, 432 k-points, bands at 4 k-points): 5 s on 4 vCPUs (AMD EPYC).", "Our DFT code, r²SCAN DFPT Γ-point phonons, permittivity and Born charges with their ground state (7 atoms, 256 k-points, 256-point k-mesh for the density and further k-points of its own for the field's response): 15 s on 16 vCPUs (AMD EPYC).", "pydefect, finite-size charge corrections, 10 runs: 2 to 3 s each on 4 vCPUs (AMD EPYC), summing to 24 s.", "Its runs, timed or not, include those on the perfect crystal, and the semilocal search for the defect's structures."]}}